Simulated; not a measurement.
{"formula": "Mn2Co3Zn3", "space_group": "Pmmm", "property": "orbital make-up of the electronic states", "method": {"name": "r²SCAN, with Löwdin's projections of the states", "program": "our DFT code", "known_error": "In our tests on 61 crystals, our DFT code and VASP agreed within 0.05 eV on a centre and 1 point on a share nine times in ten, but another choice of orbitals often changes a share by 10 to 60% of itself, and typically moves a centre by 0.1 eV, or by 0.3 for an early metal's d and 0.7 for a metal's p."}, "notes": ["Our DFT code projects the states on free atoms' orbitals, made orthogonal by Löwdin's method, and our own script averages over energy, so counts and shares are approximate.", "A shell's centre is the mean energy of the middle 80% of its filled states, over all its element's atoms, and its marks are the means around their 10% and 90% points. Its count includes its share of the bonds, so a formally empty shell has one too.", "In our tests against measurement (in arXiv:1505.05245 and arXiv:2007.11150), r²SCAN put the d states of Zn and Cd 1.6 to 3.2 eV too high.", "Energies are from the Fermi level, and states are counted down to −12 eV, or −17 for Zn 3d. A shell may have gaps between its marks, so its centre is a mean and needn't be a level. Weight in a distant band can pull a mark far out, and the centre too.", "Densities of states are of both spins, and are converged to about 5%, except beside narrow peaks and in dips. Those at the Fermi level are averaged over about 0.1 eV, so beside a steep edge they take in its tail.", "The rest of the states lies in shells that aren't named, such as most elements' outer s, or in no orbital, as between the atoms. Most metals' empty p shells aren't projected on, so their neighbours' counts and shares take in part of that weight.", "The remaining notes are on the crystal's structure and ground state.", "r²SCAN puts the magnetic metals Cr, Fe and Co too low in energy beside many of their compounds, so one that has been made can seem unstable, most of all where that element is among its competing phases.", "r²SCAN can give a metal moments that are too large, or that the real one lacks, and can choose the wrong order."], "values": {"filled_shells": {"Mn 3d": {"electrons_per_atom": 5.8, "centre_eV": -2.6, "lower_mark_eV": -4.5, "upper_mark_eV": -1.0}, "Co 3d": {"electrons_per_atom": 7.9, "centre_eV": -2.34, "lower_mark_eV": -4.2, "upper_mark_eV": -0.8}, "Zn 3d": {"electrons_per_atom": 9.9, "centre_eV": -7.53, "lower_mark_eV": -8.0, "upper_mark_eV": -7.0}}, "states_at_the_fermi_level_per_eV_per_atom": 0.29, "mean_states_per_eV_per_atom_in_ranges_from_the_fermi_level": {"−1.5 to 0 eV": 0.78, "−0.3 to 0 eV": 0.41, "0 to 0.3 eV": 0.25, "0 to 1.5 eV": 0.58}, "shares_at_the_fermi_level_percent": {"Co 3d": 39, "Mn 3d": 21, "Zn 3d": 1, "the rest": 39}, "states_at_the_fermi_level_per_eV_per_atom_of_its_element": {"Mn 3d": 0.24, "Co 3d": 0.31, "Zn 3d": 0.008}}, "structure": {"cell": {"a": 3.464, "b": 3.779, "c": 7.59}, "sites": [["Mn", "2q", 0, 0, 0.2455], ["Co", "1b", 0.5, 0, 0], ["Co", "1d", 0.5, 0, 0.5], ["Co", "1e", 0, 0.5, 0], ["Zn", "1g", 0, 0.5, 0.5], ["Zn", "2t", 0.5, 0.5, 0.2446]], "relaxed_in": "r²SCAN", "starting_structure": "a calculated one from the Alexandria database"}, "ground_state": {"method": "r²SCAN", "program": "our DFT code", "energy_above_hull_meV_per_atom": 35, "magnetic_order": "ferromagnetic"}, "notes_on_the_results": {"notes": ["Within 1.5 eV of the Fermi level the density of states, per eV and atom and averaged over about 0.1 eV, is highest (1.45) at the lower end of that range. Within 1.5 eV of the Fermi level it is lowest (0.25) at +0.15 eV."]}, "run_times": {"this_property": ["Our DFT code, r²SCAN single point with density of states (8 atoms, 450 k-points, 2,907-point k-mesh for the density of states, spin-polarised): 48 s on 16 vCPUs (AMD EPYC)."]}}